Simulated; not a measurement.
{"formula": "BaAl2Sb2", "space_group": "R-3m", "property": "orbital make-up of the electronic states", "method": {"name": "r²SCAN+rVV10, with Löwdin's projections of the states", "program": "our DFT code", "known_error": "In our tests on 61 crystals, our DFT code and VASP agreed within 0.05 eV on a centre and 1 point on a share nine times in ten, but another choice of orbitals often changes a share by 10 to 60% of itself, and typically moves a centre by 0.1 eV, or by 0.3 for an early metal's d and 0.7 for a metal's p."}, "notes": ["Our DFT code projects the states on free atoms' orbitals, made orthogonal by Löwdin's method, and our own script averages over energy, so counts and shares are approximate.", "A shell's centre is the mean energy of the middle 80% of its filled states, over all its element's atoms, and its marks are the means around their 10% and 90% points. Its count includes its share of the bonds, so a formally empty shell has one too.", "Energies are from the Fermi level, and states are counted down to −17 eV. A shell may have gaps between its marks, so its centre is a mean and needn't be a level. Weight in a distant band can pull a mark far out, and the centre too.", "Densities of states are of both spins, and are converged to about 5%, except beside narrow peaks and in dips. Those at the Fermi level are averaged over about 0.1 eV, so beside a steep edge they take in its tail.", "The rest of the states lies in shells that aren't named, such as most elements' outer s, or in no orbital, as between the atoms. Most metals' empty p shells aren't projected on, so their neighbours' counts and shares take in part of that weight.", "The empty d shell of Ba is projected on for the shares, and not for the counts.", "The d shell of Ba is wide enough to take in part of the neighbours' states, so its weight at the Fermi level can be too high.", "These states are calculated without spin–orbit coupling, which would split Ba 5p and Sb 5p."], "caution": "The crystal's structure or ground state is in some doubt; see the notes after the results.", "values": {"filled_shells": {"Ba 5p": {"electrons_per_atom": 6.0, "centre_eV": -14.56, "lower_mark_eV": -14.8, "upper_mark_eV": -14.0}, "Al 3p": {"electrons_per_atom": 2.0, "centre_eV": null, "lower_mark_eV": null, "upper_mark_eV": -1.6}, "Sb 5s": {"electrons_per_atom": 1.5, "centre_eV": -10.02, "lower_mark_eV": -10.8, "upper_mark_eV": -7.0}, "Sb 5p": {"electrons_per_atom": 4.1, "centre_eV": -3.09, "lower_mark_eV": -5.9, "upper_mark_eV": -1.6}}, "states_at_the_fermi_level_per_eV_per_atom": 0.028, "mean_states_per_eV_per_atom_in_ranges_from_the_fermi_level": {"−1.5 to 0 eV": 0.16, "−0.3 to 0 eV": 0.015, "0 to 0.3 eV": 0.12, "0 to 1.5 eV": 0.47}, "shares_at_the_fermi_level_percent": {"Ba 5d": 49, "Sb 5p": 23, "Al 3p": 10, "Sb 5s": 4, "the rest": 14}, "states_at_the_fermi_level_per_eV_per_atom_of_its_element": {"Ba 5d": 0.069, "Al 3p": 0.007, "Sb 5s": 0.003, "Sb 5p": 0.016}}, "structure": {"cell": {"a": 4.427, "c": 27.811}, "sites": [["Ba", "3a", 0, 0, 0], ["Al", "6c", 0, 0, 0.4543], ["Sb", "6c", 0, 0, 0.2485]], "relaxed_in": "r²SCAN+rVV10", "starting_structure": "a calculated one from the Alexandria database"}, "ground_state": {"method": "r²SCAN+rVV10", "program": "our DFT code", "energy_above_hull_meV_per_atom": 52, "magnetic_order": "none"}, "notes_on_the_results": {"notes": ["Part of Al 3p lies far down, among the s bands, which pull its lower mark down to −10.1 eV, and can pull its centre too, which comes out at −4.04 eV, so neither is given as a value.", "Within 1.5 eV of the Fermi level the density of states, per eV and atom and averaged over about 0.1 eV, is highest (1.02) at +1.45 eV. Within 1.5 eV of the Fermi level it is lowest (0.014) at −0.10 eV.", "The remaining notes are on the crystal's structure and ground state.", "The ground state's bands, in r²SCAN+rVV10, touch or overlap only slightly, and that functional can close a real gap."]}, "run_times": {"this_property": ["Our DFT code, r²SCAN+rVV10 single point with density of states, 2 runs (5 atoms, 9×9×9 k-mesh, 17×17×17 k-mesh for the density of states): 19 s each on 16 vCPUs (AMD EPYC).", "Of these, the runs added for the analysis of the shells (methods run: r²SCAN+rVV10) used 5.1 vCPU-minutes.", "Of these, the runs added for the analysis of the Fermi level (methods run: r²SCAN+rVV10) used 5.1 vCPU-minutes.", "A calculation may also rest on runs that weren't added for it."]}}